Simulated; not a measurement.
{"formula": "AgAuF5", "space_group": "P-1", "property": "lattice thermal conductivity", "of": {"temperature_K": 300}, "method": {"name": "harmonic phonons by finite displacements in r²SCAN", "program": "Our DFT code for the forces and phonopy 4.13 for the interpolation, with our own scripts for the force constants and sums", "known_error": "In our tests of r²SCAN, 11 of 136 crystals with a measured structure had an imaginary mode, and in 7 crystals whose lowest mode was at 20i to 73i cm⁻¹, VASP's lay within 9 cm⁻¹ of it."}, "notes": ["Wavevectors q are in the reciprocal axes of the conventional cell.", "The values leave out spin–orbit coupling.", "The remaining notes are on the crystal's structure and ground state.", "The ground state leaves out spin–orbit coupling, which may narrow its gap.", "r²SCAN can choose the wrong magnetic order, or give one to a crystal that really has none."], "caution": "The crystal's structure or ground state is in some doubt; see the notes after the results.", "structure": {"cell": {"a": 4.031, "b": 4.741, "c": 5.992, "alpha": 92.99, "beta": 100.6, "gamma": 106.64}, "sites": [["Ag", "1a", 0, 0, 0], ["Au", "1g", 0, 0.5, 0.5], ["F", "1d", 0.5, 0, 0], ["F", "2i", 0.1264, 0.4066, 0.8082], ["F", "2i", 0.214, 0.2234, 0.3798]], "relaxed_in": "r²SCAN", "starting_structure": "a calculated one, made by putting other elements into a structure from the Materials Project or the Crystallography Open Database and relaxing it with the learned potential PET-OMat"}, "values": {"conductivity_W_per_m_K": null}, "ground_state": {"method": "r²SCAN", "program": "our DFT code", "energy_above_hull_meV_per_atom": 0, "magnetic_order": "antiferromagnetic"}, "notes_on_the_results": {"notes": ["No conductivity was calculated, since the Boltzmann equation needs every phonon to be real.", "There are imaginary modes at 1 of the 8 wavevectors that were calculated. The lowest calculated mode is 21i cm⁻¹ at q = (1/2, 1/2, 1/2). It has 100% of its kinetic energy on F. F moves furthest. So the crystal would probably distort at 0 K, unless zero-point motion prevents it. Heat can make such a structure stable, which harmonic phonons can't show.", "The remaining notes are on the crystal's structure and ground state.", "Without a U, the gap in r²SCAN of a compound with moments on an open d shell can be several times too narrow."]}, "run_times": {"this_property": ["Our DFT code, r²SCAN single point, 118 runs (spin-polarised): from 23 s (14 atoms, 288 k-points) to 91 s (28 atoms, 144 k-points) on 16 vCPUs (AMD EPYC), summing to 99 min.", "Our DFT code, PBEsol+U single point, 5 runs (14 atoms, spin-polarised): from 6 s (54 k-points) to 25 s (192 k-points) on 4 vCPUs, summing to 70 s.", "Our DFT code, PBEsol+U search for the lowest filling of the orbitals, 2 runs (14 atoms, 12 k-points, spin-polarised, light settings): 5 to 7 s each on 4 vCPUs (Intel Xeon).", "Our DFT code, PBEsol+U relaxation (14 atoms, 84 k-points, spin-polarised, 8 steps): 27 s on 4 vCPUs (Intel Xeon 6975P-C).", "Our DFT code, PBEsol+U single point with band energies, 3 runs (14 atoms, 192 k-points, spin-polarised): from 25 s (bands at 30 k-points) to 2.1 min (bands at 293 k-points) on 4 vCPUs, summing to 3.0 min.", "Our DFT code, PBEsol+U DFPT permittivity and Born charges with their ground state (14 atoms, 140 k-points, 480-point k-mesh for the field's response in a reduced basis, spin-polarised): 5.7 min on 32 vCPUs (AMD EPYC).", "phonopy, phonon spectrum and thermal properties from given force constants (7 atoms): 3 s on 4 vCPUs (AMD EPYC).", "phonopy, phonon density of states from given force constants (7 atoms): 2 s on 4 vCPUs (AMD EPYC).", "Together these used 30 vCPU-hours."]}}